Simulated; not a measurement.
{"formula": "LaInPo2", "space_group": "Amm2", "property": "spin–orbit splittings at the band edges", "method": {"name": "r²SCAN with spin–orbit coupling", "program": "dft", "known_error": "In our tests on 11 semiconductors with no atom heavier than tellurium, r²SCAN's split-off energies were typically 5% under the measured ones (in Carrier and Wei, arXiv:cond-mat/0403409), while its gaps are usually too narrow, and its spin splittings have had only one test against measurement (Sakano et al., arXiv:1205.3005)."}, "notes": ["The bands, and so the gap, were made self-consistent with spin–orbit coupling, with no atom moved.", "Coordinates of k are in the reciprocal axes of the conventional cell.", "The remaining notes are on the crystal's structure and ground state.", "Nearly all the compounds of Po from which the hull is built are copies of like elements' compounds, so a missing competing phase is likelier than usual.", "The ground state's two gaps alone don't show whether spin–orbit coupling has inverted the bands.", "Without spin–orbit coupling, the gap in r²SCAN+rVV10 of a compound of Pb, Bi or Po can be far wider than the real one, as it is in PbTe and Bi₂Te₃.", "With spin–orbit coupling a gap in r²SCAN+rVV10 is usually too narrow, unless the bands are inverted, so it needn't be nearer the real one than the gap without."], "caution": "Some of these results are doubtful; see the notes after them.", "structure": {"cell": {"a": 4.734, "b": 4.53, "c": 12.329}, "sites": [["La", "2a", 0, 0, 0], ["In", "2b", 0.5, 0, 0.192], ["Po", "2a", 0, 0, 0.7101], ["Po", "2b", 0.5, 0, 0.431]], "relaxed_in": "r²SCAN+rVV10", "starting_structure": "a guess, made by putting other elements into another crystal's structure, with its cell estimated from like compounds, by learned potentials and a fit to DFT's volumes"}, "values": {"r²SCAN_gap_without_the_coupling_eV": 0.29, "r²SCAN_gap_with_the_coupling_eV": 0.16, "valence_top_at": "near k = (0.49, 0, 0.68)", "conduction_bottom_at": "near k = (0.01, 0.5, 0.5)", "valence_spin_splitting_meV": 61, "conduction_spin_splitting_meV": 13, "conduction_spin_splitting_coefficient_α_eV_Å": 0.97}, "ground_state": {"method": "r²SCAN+rVV10", "program": "dft", "energy_above_hull_meV_per_atom": 0, "magnetic_order": "none"}, "notes_on_the_results": {"notes": ["In so narrow a gap the coupling may have inverted the bands, which this calculation doesn't check.", "Without the coupling, neither edge is a threefold level that lies clear of the other bands, so no split-off energy is given.", "Spins at the valence edge: the band's two branches lie 61 meV apart. The edge lies 0.163 Å⁻¹ from the zone-boundary point k = (0.5, 0, 1), where time reversal makes them meet, and 83 meV higher than the band there. That is more than the splitting, so the edge has been moved by something else, and no linear coefficient describes it. Close to that point the band's branches part by 2αk, with α of 1.12 eV Å along [1 0 0], 0.62 along [0 1 0], and next to nothing at right angles to both, which doesn't count as the edge's.", "Spins at the conduction edge: the band's two branches lie 13 meV apart. The edge lies 0.007 Å⁻¹ from the zone-boundary point k = (0, 0.5, 0.5), where time reversal makes them meet, and 2.9 meV lower than the band there. Near that point they part by 2αk, with a linear coefficient α of 0.97 eV Å along [1 0 0], 0.11 roughly along [0 1 0], and next to nothing at right angles to both. The spins keep mostly to one axis, along [0 2 −3]. Their component along it makes up 99% of their squared length, with each direction of k weighted by its splitting squared. The points that are equivalent to it, or nearly, have other axes, and over them all the share is 93%. Rashba's pattern makes up 53% of the spins' squared length, with the same weights."]}, "run_times": {"this_property": ["r²SCAN single point, 2 runs (4 atoms): 7 s (72 k-points) and 14 s (270 k-points) on 4 vCPUs (Intel Xeon).", "r²SCAN single point with band energies, 4 runs (4 atoms, 200 k-points): from 14 s (bands at 28 k-points) to 25 s (bands at 170 k-points) on 4 vCPUs (Intel Xeon), summing to 70 s.", "r²SCAN+SOC single point with band energies (4 atoms, 120 k-points, with a search for the band edges over many further k-points): 2.5 min on 16 vCPUs (Intel Xeon).", "Together these used 46 vCPU-minutes."]}}